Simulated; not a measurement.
{"formula": "C6H4CuN5", "space_group": "P-1", "property": "band gap", "method": {"name": "HSE06, without phonons or spin–orbit coupling, but for the values that name the coupling", "program": "dft", "known_error": "In our tests on 80 compounds of Cu or Ag, HSE06 missed the measured gap by 0.35 eV on average, and was usually too narrow."}, "notes": ["HSE06's band edges were sought on its k-mesh, at points where the ground state's bands lie at or near their edges, and where its own levels pointed to a narrower gap. So a place that symmetry doesn't fix is usually taken from those bands, and is only rough.", "Coordinates of k are in the reciprocal axes of the conventional cell."], "values": {"band_gap_eV": 3.05, "gap_type": "indirect, but nearly direct", "valence_top_at": "zone-boundary point k = (0.5, 0, 0)", "conduction_bottom_at": "near k = (−0.41, 0.49, 0.23)", "least_direct_gap_eV": 3.07, "least_direct_gap_at": "zone-boundary point k = (0.5, 0.5, 0.5)", "band_gap_with_spin_orbit_eV": 3.04}, "structure": {"cell": {"a": 5.751, "b": 7.613, "c": 7.973, "alpha": 69.9, "beta": 76.37, "gamma": 84.86}, "sites": [["Cu", "2i", 0.2261, 0.3663, 0.1181], ["C", "2i", 0.0476, 0.0711, 0.6925], ["C", "2i", 0.1393, 0.6389, 0.5525], ["C", "2i", 0.1613, 0.9103, 0.806], ["C", "2i", 0.1756, 0.1623, 0.515], ["C", "2i", 0.1838, 0.8676, 0.2534], ["C", "2i", 0.2767, 0.7186, 0.3782], ["N", "2i", 0.0575, 0.7464, 0.9158], ["N", "2i", 0.0844, 0.302, 0.3933], ["N", "2i", 0.2382, 0.6358, 0.9742], ["N", "2i", 0.3962, 0.9031, 0.796], ["N", "2i", 0.4408, 0.7314, 0.9016], ["H", "2i", 0.2063, 0.5242, 0.6554], ["H", "2i", 0.2895, 0.9358, 0.1178], ["H", "2i", 0.3541, 0.1151, 0.4669], ["H", "2i", 0.4556, 0.6665, 0.3396]], "relaxed_in": "r²SCAN+rVV10", "starting_structure": "a measured one from the Crystallography Open Database"}, "ground_state": {"method": "r²SCAN+rVV10", "program": "dft", "energy_above_hull_meV_per_atom": 272, "band_gap_eV": 1.9, "magnetic_order": "none"}, "notes_on_the_results": {"notes": ["The gap with spin–orbit coupling is HSE06's, less the 0.01 eV that the coupling takes from the gap in r²SCAN on this structure.", "The remaining notes are on the crystal's structure and ground state.", "Its volume ends 6% smaller than in the measured structure from which it began. The calculation leaves out thermal and zero-point expansion."]}, "run_times": {"this_property": ["HSE06 single point with band energies (32 atoms, 36 k-points, bands at 8 k-points): 48 s on 16 vCPUs (AMD EPYC).", "r²SCAN single point, 2 runs (32 atoms): 7 s (36 k-points) and 13 s (140 k-points) on 16 vCPUs (AMD EPYC).", "r²SCAN single point with band energies, 3 runs (32 atoms, 36 k-points): from 9 s (bands at 30 k-points) to 22 s (bands at 146 k-points) on 16 vCPUs (AMD EPYC), summing to 42 s.", "r²SCAN+SOC single point with band energies (32 atoms, 36 k-points, with a search for the band edges over many further k-points): 26 s on 16 vCPUs (AMD EPYC).", "Together these used 36 vCPU-minutes.", "Of these, the runs added for a study of the band edges with spin–orbit coupling (methods run: r²SCAN, r²SCAN+SOC) used 23 vCPU-minutes.", "A calculation may also rest on runs that weren't added for it."]}}